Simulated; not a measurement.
{"formula": "Zr3NiPt2ZnAl2", "space_group": "Amm2", "property": "optical response and colour of a metal", "method": {"name": "r²SCAN", "program": "dft", "known_error": "In our tests on 21 metals, its reflectance near 633 nm missed the measured one by 4 percentage points in the median, but by 19 to 28 in copper, TiN and AuAl₂, and in an earlier test by 38 in VN."}, "notes": ["The spectrum is that of independent particles, without local fields or spin–orbit coupling. The free electrons' damping isn't calculated, but taken as 0.1 eV. The transitions between bands are smeared by 0.1 eV, and their lifetimes, which would smooth peaks and dips, are left out.", "A reflectance is a flat surface's at normal incidence, and the colour is that of its mirror reflection in daylight. They and ε are means over polarisations. The film is free-standing and has that mean ε, and the sunlight is AM1.5G. The sphere is far smaller than the wavelength, and a value for a range is a mean over photon energy.", "The lowest plasmon is taken as the first energy at which ε₁ rises through zero with an ε₂ under 2, or under 5 if that zero is sharp. The strongest peak of energy loss can lie far higher. Over 8 eV ε₁ often grazes zero, so the plasmon can be many eV wide, and another zero could have counted. Its energy hasn't been tested against measurement."], "values": {"unscreened_plasma_energy_of_free_electrons_eV": 3.38, "least_unscreened_plasma_energy_over_polarisations_eV": 1.32, "polarisation_of_plasmon_and_onset": "along a", "lowest_plasmon_eV": 15.61, "interband_onset_eV": null, "reflectance_percent": {"450 nm": 52, "550 nm": 57, "633 nm": 59, "650 nm": 59}, "permittivity_at_633_nm": {"ε1": 0.7, "ε2": 28}, "interband_ε2": {"0.5 eV": 30, "0.75 eV": 30, "1 eV": 29, "1.25 eV": 29, "1.5 eV": 31, "2 eV": 27, "3 eV": 14, "5 eV": 10}, "colour_CIELAB": {"L*": 80, "a*": -1, "b*": 5, "C*": 5}, "sunlight_absorbed_by_an_opaque_piece_percent": 43, "daylight_through_a_10_nm_film_percent": 19, "width_of_hyperbolic_range_eV": 0.39, "absorption_of_a_small_sphere_in_water_um2_per_um3": {"400 to 700 nm": 14, "700 to 1350 nm": 4.0}, "mean_interband_ε2_from_800_to_2500_nm": 30}, "structure": {"cell": {"a": 3.517, "b": 12.203, "c": 7.127}, "sites": [["Zr", "2a", 0, 0, 0], ["Zr", "4d", 0, 0.1959, 0.3925], ["Ni", "2a", 0, 0, 0.5992], ["Pt", "4e", 0.5, 0.1699, 0.0902], ["Zn", "2b", 0.5, 0, 0.3439], ["Al", "4e", 0.5, 0.1211, 0.718]], "relaxed_in": "r²SCAN", "starting_structure": "a calculated one from the Open Quantum Materials Database"}, "ground_state": {"method": "r²SCAN", "program": "dft", "energy_above_hull_meV_per_atom": 0, "magnetic_order": "none"}, "notes_on_the_results": {"notes": ["The free electrons' plasma energy is 3.38 eV (5.4 along a, 1.3 along b and 1.8 along c). The plasmon is given for light polarised along a, where the crystal conducts best. That polarisation's ε₁ first rises through zero at 1.09 eV, but with an ε₂ of 19 that is too damped to count as a plasmon. The lowest zero that is sharp, or has little loss, is the plasmon at 15.61 eV.", "For light polarised along a, the ε₂ of the transitions between bands is already over 1 at 0.3 eV, the lowest energy that is looked at, so no onset is given. A clear window, in which it stays under 1 just above the plasmon, is looked for only where the plasmon lies under 5 eV.", "At 633 nm, by axis, ε is −1.8 + 23i along a, 1.1 + 33i along b and 2.8 + 30i along c. Depending on the polarisation, it reflects 57% along a, 61% along b and 59% along c, a contrast of 4 points.", "The absorption of a small sphere of it in water has no strong, clear peak between 0.5 and 5 eV, but rises to 51 μm² per μm³ by 5 eV. The sphere's plasmon needs ε₁ near −3.5 and a small ε₂.", "From 0.3 eV, the lowest energy that is looked at, to 0.69 eV the crystal is hyperbolic: ε₁ is negative for one polarisation and positive for another, and in both larger in size than ε₂. The loss matters least at 0.40 eV, where ε is −161 + 73i along a, 47 + 38i along b and 26 + 31i along c. Its upper end is set by the positive ε₁, and just beyond it ε is 34 + 35i along c."]}, "run_times": {"this_property": ["r²SCAN single point with independent-particle optics (9 atoms, 396 k-points, 99-point k-mesh for the optics, 132 bands, k·p interpolation between the k-points): 95 s on 4 vCPUs (AMD EPYC)."]}}